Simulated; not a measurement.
{"subject": "A step of wet etching: the Zr–O bond of Zr(OH)₃–OZr(OH)₃, attacked in water by H₃PO₄, with no further water molecules", "context": "The cluster is a free molecule that stands for one site of ZrO₂, with no lattice to hold it. A metal starts with at most four neighbours here, fewer than it has in many solids, and so may react far more easily than its film. Its levels include its uptake of water, which is taken to be fast, so they aren't like for like with a nonmetal's. It can take up only the case's own few waters, which it shares with any second metal, so it may still have too few. The etchant is met in hot phosphoric acid. Clusters and etchants are crossed systematically, so this needn't be a workable etch, and one step's rate isn't a film's etch rate.", "cluster_smiles": "[OH][Zr]([OH])([OH])[O:2][Zr:1]([OH])([OH])[OH]", "etchant_smiles": "[OH:3]P(O)(O)=O", "numbered_atoms": "1 is the centre, 2 leaves it, and 3 or an atom like it attacks. Protons on N, O, S and halogens are free to move, so the names are of the starting forms.", "total_charge": 0, "method": {"search": "A learned potential (OrbMol-v2), with a correction for the solvent that we fitted to DFT, searched at random for the complexes, intermediates and saddles, with protons passing directly or by way of the other molecules. It kept only paths on which the named etchant breaks the named bond, though a water may bind the centre too, and which leave the cluster's other bonds whole. So an attack by another of the molecules, on another bond or on a capping group may be faster. It also left out structures with a further bridge to a metal, which can be much lower. Most of that search ran on a quicker network that we taught to copy the potential, which then refined the lowest. A second search tried more of the waters on each metal, and other ways of sharing them and their protons, at the minima and saddles of the likelier paths, and a third did so again at those that then seemed to decide the barrier. DFT converged those that seemed clearly lower, and ωB97M-V chose among them. B3LYP-D4 binds each of a metal's ligands about 10 kJ/mol more weakly than ωB97M-V. That, and its liking for H₃O⁺, were then allowed for in choosing those forms, the paths and the side wells. All structures are closed shells, so no path by way of radicals, or of the solid's own electrons and holes, was searched.", "structures_and_vibrations": "B3LYP-D4 in PySCF, in a C-PCM continuum of water with SMD's radii (but at least 2 Å for metals), then converged the lowest candidates, followed each saddle downhill to both its ends by relaxations in short steps, and gave the vibrations, by differences of its forces. Its basis is def2-SVP on H to F, and def2-TZVP on heavier atoms without the main groups' f functions, with diffuse functions on N, chalcogens and halogens. Every structure, vibration and energy here is from DFT or beyond. ", "energies": "Final energies are single points by PySCF, in the def2-TZVPD basis with density fitting, in SMD's continuum of water at 25 °C, with SMD18's radii for Br and I and at least 2 Å for each metal. Elements past Kr have def2's scalar-relativistic core potentials, and there is no other relativity, no spin–orbit coupling and no counterpoise correction. The second continuum is C-PCM, with 1.2 times the van der Waals radii (1.32 Å for H, and at least 2.4 Å for metals) and no surface tensions. The values in a vacuum are on the same structures. There most ions with two or more negative charges don't bind their last electrons, which only the basis holds in. CCSD(T) is a composite estimate of its basis limit in a vacuum, with ωB97M-V's solvation energy added: Hartree–Fock in quadruple zeta, MP2's correlation extrapolated from triple and quadruple zeta (both by PySCF), and Psi4's DLPNO-CCSD(T) less its local MP2 in triple zeta, with its normal cut-offs, but for a tight one on pairs and looser ones on triples. The bases are jun-cc-pV(n+d)Z for H, B to F and Al to Cl, cc-pwCVnZ for the d block, and aug-cc-pwCVnZ less its highest diffuse shell for the heavier p block, with core potentials from Cu on. The d block's outer cores and the heavier p block's d shells are correlated, and other cores are frozen. On 14 small reactions of ours, the local approximation was 0.014 eV (0.6% of their mean size) from canonical CCSD(T) on average, and at most 0.04 eV (3%), and bound every complex a little too weakly.", "charges_and_bond_orders": "Charges, Wiberg's bond orders (both in intrinsic atomic orbitals) and frontier levels are ωB97M-V's in SMD. Atoms are numbered by their lines in that point's own structure, and angles are in degrees.", "free_energies": "A free energy adds to each method's energy the zero-point and thermal terms of a rigid rotor and harmonic oscillator, with Grimme's free-rotor entropy for soft modes, at 1 mol/L. Each state is the lowest arrangement that was found for it, with no symmetry number or entropy of conformers, so values are for one bond. Changes of conformer and of hydrogen bonds, the moves of protons away from an intermediate's centre or within the reactants' and products' complexes, and a metal's uptake of water are all taken to be fast.", "barriers_and_rates": "The barrier is the largest rise in free energy along the path, from the separate reactants, their complex, or any intermediate that is reached before that rise's top. B3LYP-D4, with estimated thermal terms, judges which minima off the path are so reached. But where such a minimum seemed deep enough to raise the barrier, and its way in lay within about 30 kJ/mol of that top, ωB97M-V at 25 °C settles it for all methods. Every method's barrier is along the path that is lowest by ωB97M-V, which needn't be its own lowest. Rates are Eyring's, with no tunnelling or recrossing. The continuum is that of pure water at 25 °C at every temperature, which is a rough stand-in for a hot or concentrated bath, and its own entropy is counted in the energy. Bringing molecules together costs a gas's entropy here, so a barrier from the separate reactants probably grows too fast with temperature, by roughly 15 kJ/mol in 100 K, and these rates give no reliable activation energy."}, "known_errors": "These calculations missed their check against measurements, in every method. On 31 measured rates of molecules in water, ωB97M-V's barriers are 13 kJ/mol (17%) off on average, which is over a hundredfold in rate. It orders 49 of 53 clearly different pairs of molecules' rates rightly, but its differences are about as far off as the measured ones are large. Against 19 etch rates of Si, Ge and their compounds, each taken as one site's barrier, it's 27 kJ/mol (30%) off, and orders only 16 of 21 clear pairs rightly, so it doesn't predict selectivities. Its 22 activation energies are 30 kJ/mol (51%) too low on average. No molecule tested an oxidation, fluoride's attack on Si, or any bond of Si or Ge but Si–O, and nothing tested HfO₂, ZrO₂, a low-k film or any III–V compound but AlN. For metals, ωB97M-V's barriers are 15 kJ/mol (29%) too low on average for eight exchanges on dissolved Al and Ga. Against nine etch rates of metals' oxides they are 44 (54%) too low, and order only 8 of 14 clear pairs rightly. In our own tests, three new searches in place of the one, with an earlier and less thorough way of following them up, moved 102 barriers by 4 kJ/mol (6%) on average, 13 of them by over 10, and by at most 26. Converging and vibrating the structures again in a triple-zeta basis on every atom moved 21 smaller cases' barriers by 1.2 kJ/mol (1.4%) on average, and by at most 4. The forces leave out the grid's response. Adding it, on a finer grid, moved 34 structures' free energies by 0.3 kJ/mol on average (0.4% of a typical barrier), and by at most 3.", "separate_reactants": {"about": "The zero of every level is the cluster alone at 1 mol/L, and the etchant together with its waters at 1 mol/L, each in the continuum. Its metal has taken up no more water there, so the other levels include any that it then binds.", "cluster": {"centre": "Zr6", "centre's_charge": 1.84, "centre's_neighbours": [{"atoms": "Zr6–O5", "group": "O(Zr), which leaves", "length_ang": 1.965, "bond_order": 0.93, "charge": -0.84, "hydrogen_bonds_accepted": 0}, {"atoms": "Zr6–O7", "group": "OH", "length_ang": 2.01, "bond_order": 0.8, "charge": -0.86, "hydrogen_bonds_accepted": 1, "angle_from_the_leaving_atom": 103}, {"atoms": "Zr6–O8", "group": "OH", "length_ang": 1.994, "bond_order": 0.86, "charge": -0.87, "hydrogen_bonds_accepted": 0, "angle_from_the_leaving_atom": 111}, {"atoms": "Zr6–O9", "group": "OH", "length_ang": 1.986, "bond_order": 0.89, "charge": -0.86, "hydrogen_bonds_accepted": 0, "angle_from_the_leaving_atom": 114}], "highest_filled_eV": -10.892, "lowest_empty_eV": 0.507}, "etchant_with_its_waters": {"molecules": "H₃PO₄", "highest_filled_eV": -11.412}}, "mechanism": "binding first: the metal takes a new group, beside its waters or in place of one, and the bond breaks afterwards", "lowest_path_found": [{"point": "the reactants' complex", "molecules": "Zr₂H₆O₇ + H₃PO₄", "free_energy_at_25_C_kJ_per_mol": {"ωB97M-V": -17.9, "PBE0-D3(BJ)": -30.9, "r²SCAN-D4": -27.9, "LC-ωPBE-D3(BJ)": -25.4, "ωB97M-V in C-PCM": 0.3}, "energy_without_thermal_terms_by_ωB97M-V_kJ_per_mol": -82.2, "centre": "Zr6", "centre's_charge": 1.85, "centre's_neighbours": [{"atoms": "Zr6–O5", "group": "O(Zr), which leaves", "length_ang": 1.975, "bond_order": 0.88, "charge": -0.82, "hydrogen_bonds_accepted": 0}, {"atoms": "Zr6–O7", "group": "OH", "length_ang": 1.984, "bond_order": 0.89, "charge": -0.87, "hydrogen_bonds_accepted": 0, "angle_from_the_leaving_atom": 108}, {"atoms": "Zr6–O8", "group": "OH", "length_ang": 2.022, "bond_order": 0.75, "charge": -0.83, "hydrogen_bonds_accepted": 1, "angle_from_the_leaving_atom": 105}, {"atoms": "Zr6–O9", "group": "OH", "length_ang": 1.979, "bond_order": 0.93, "charge": -0.84, "hydrogen_bonds_accepted": 0, "angle_from_the_leaving_atom": 114}]}, {"point": "saddle 1", "what": "Between the two ends of its descents, Zr6–O14 forms.", "unstable_mode_per_cm": "90i", "that_mode_mostly_changes": ["Zr6–O14"], "free_energy_at_25_C_kJ_per_mol": {"ωB97M-V": -22.6, "PBE0-D3(BJ)": -32.6, "r²SCAN-D4": -31.7, "LC-ωPBE-D3(BJ)": -29.2, "ωB97M-V in C-PCM": -14.8}, "energy_without_thermal_terms_by_ωB97M-V_kJ_per_mol": -82.5, "note": "By ωB97M-V, with the thermal terms, it lies under a neighbouring minimum, and so is no barrier from that side.", "centre": "Zr6", "centre's_charge": 1.83, "centre's_neighbours": [{"atoms": "Zr6–O5", "group": "O(Zr), which leaves", "length_ang": 1.972, "bond_order": 0.88, "charge": -0.83, "hydrogen_bonds_accepted": 0}, {"atoms": "Zr6–O7", "group": "OH", "length_ang": 1.992, "bond_order": 0.87, "charge": -0.87, "hydrogen_bonds_accepted": 0, "angle_from_the_leaving_atom": 112}, {"atoms": "Zr6–O8", "group": "OH", "length_ang": 2.03, "bond_order": 0.72, "charge": -0.82, "hydrogen_bonds_accepted": 1, "angle_from_the_leaving_atom": 109}, {"atoms": "Zr6–O9", "group": "OH", "length_ang": 1.971, "bond_order": 0.95, "charge": -0.82, "hydrogen_bonds_accepted": 0, "angle_from_the_leaving_atom": 108}, {"atoms": "Zr6–O14", "group": "OH(P)", "length_ang": 3.149, "bond_order": 0.05, "charge": -0.86, "hydrogen_bonds_accepted": 0, "angle_from_the_leaving_atom": 80}]}, {"point": "intermediate 1", "what": "an intermediate with the bond whole, and a new group other than water on the metal", "molecules": "Zr₂H₉PO₁₁", "free_energy_at_25_C_kJ_per_mol": {"ωB97M-V": -28.9, "PBE0-D3(BJ)": -31.5, "r²SCAN-D4": -35.2, "LC-ωPBE-D3(BJ)": -34.0, "ωB97M-V in C-PCM": -11.3}, "energy_without_thermal_terms_by_ωB97M-V_kJ_per_mol": -94.2, "centre": "Zr6", "centre's_charge": 1.81, "centre's_neighbours": [{"atoms": "Zr6–O5", "group": "O(Zr), which leaves", "length_ang": 1.976, "bond_order": 0.89, "charge": -0.81, "hydrogen_bonds_accepted": 0}, {"atoms": "Zr6–O7", "group": "OH", "length_ang": 1.968, "bond_order": 0.94, "charge": -0.83, "hydrogen_bonds_accepted": 0, "angle_from_the_leaving_atom": 109}, {"atoms": "Zr6–O8", "group": "OH₂", "length_ang": 2.214, "bond_order": 0.41, "charge": -0.71, "hydrogen_bonds_accepted": 0, "angle_from_the_leaving_atom": 132}, {"atoms": "Zr6–O9", "group": "OH", "length_ang": 1.968, "bond_order": 0.96, "charge": -0.81, "hydrogen_bonds_accepted": 0, "angle_from_the_leaving_atom": 102}, {"atoms": "Zr6–O14", "group": "OH(P)", "length_ang": 2.35, "bond_order": 0.28, "charge": -0.83, "hydrogen_bonds_accepted": 0, "angle_from_the_leaving_atom": 86}]}, {"point": "saddle 2", "what": "Between the two ends of its descents, H23 moves from O14 to O1.", "unstable_mode_per_cm": "385i", "that_mode_mostly_changes": ["O1–H23", "O14–H23"], "free_energy_at_25_C_kJ_per_mol": {"ωB97M-V": -29.3, "PBE0-D3(BJ)": -34.1, "r²SCAN-D4": -38.8, "LC-ωPBE-D3(BJ)": -35.9, "ωB97M-V in C-PCM": -16.8}, "energy_without_thermal_terms_by_ωB97M-V_kJ_per_mol": -90.9, "note": "By ωB97M-V, with the thermal terms, it lies under a neighbouring minimum, and so is no barrier from that side.", "centre": "Zr6", "centre's_charge": 1.81, "centre's_neighbours": [{"atoms": "Zr6–O5", "group": "O(Zr), which leaves", "length_ang": 1.974, "bond_order": 0.9, "charge": -0.8, "hydrogen_bonds_accepted": 0}, {"atoms": "Zr6–O7", "group": "OH", "length_ang": 1.951, "bond_order": 1.01, "charge": -0.79, "hydrogen_bonds_accepted": 0, "angle_from_the_leaving_atom": 103}, {"atoms": "Zr6–O8", "group": "OH₂", "length_ang": 2.211, "bond_order": 0.41, "charge": -0.72, "hydrogen_bonds_accepted": 0, "angle_from_the_leaving_atom": 129}, {"atoms": "Zr6–O9", "group": "OH", "length_ang": 2.007, "bond_order": 0.81, "charge": -0.83, "hydrogen_bonds_accepted": 1, "angle_from_the_leaving_atom": 113}, {"atoms": "Zr6–O14", "group": "OH(P)", "length_ang": 2.264, "bond_order": 0.35, "charge": -0.88, "hydrogen_bonds_accepted": 0, "angle_from_the_leaving_atom": 89}], "other_changing_bonds": [{"atoms": "O1–H23", "length_ang": 1.296, "bond_order": 0.33}, {"atoms": "O14–H23", "length_ang": 1.133, "bond_order": 0.48}]}, {"point": "intermediate 2", "what": "an intermediate with the bond whole, and a new group other than water on the metal", "molecules": "Zr₂H₉PO₁₁", "free_energy_at_25_C_kJ_per_mol": {"ωB97M-V": -71.2, "PBE0-D3(BJ)": -73.2, "r²SCAN-D4": -73.5, "LC-ωPBE-D3(BJ)": -76.5, "ωB97M-V in C-PCM": -55.8}, "energy_without_thermal_terms_by_ωB97M-V_kJ_per_mol": -144.0, "centre": "Zr6", "centre's_charge": 1.79, "centre's_neighbours": [{"atoms": "Zr6–O5", "group": "O(Zr), which leaves", "length_ang": 1.985, "bond_order": 0.85, "charge": -0.82, "hydrogen_bonds_accepted": 0}, {"atoms": "Zr6–O7", "group": "OH", "length_ang": 1.99, "bond_order": 0.9, "charge": -0.84, "hydrogen_bonds_accepted": 0, "angle_from_the_leaving_atom": 101}, {"atoms": "Zr6–O8", "group": "OH", "length_ang": 1.999, "bond_order": 0.86, "charge": -0.86, "hydrogen_bonds_accepted": 0, "angle_from_the_leaving_atom": 121}, {"atoms": "Zr6–O9", "group": "OH₂", "length_ang": 2.36, "bond_order": 0.27, "charge": -0.72, "hydrogen_bonds_accepted": 0, "angle_from_the_leaving_atom": 82}, {"atoms": "Zr6–O12", "group": "O(P)", "length_ang": 2.062, "bond_order": 0.61, "charge": -0.95, "hydrogen_bonds_accepted": 0, "angle_from_the_leaving_atom": 109}]}, {"point": "saddle 3", "what": "Between the two ends of its descents, H21 moves from O10 to O5.", "unstable_mode_per_cm": "456i", "that_mode_mostly_changes": ["O10–H21", "O5–H21"], "free_energy_at_25_C_kJ_per_mol": {"ωB97M-V": -44.0, "PBE0-D3(BJ)": -49.9, "r²SCAN-D4": -52.3, "LC-ωPBE-D3(BJ)": -52.8, "ωB97M-V in C-PCM": -14.0}, "energy_without_thermal_terms_by_ωB97M-V_kJ_per_mol": -107.9, "centre": "Zr6", "centre's_charge": 1.83, "centre's_neighbours": [{"atoms": "Zr6–O5", "group": "OH(Zr), which leaves", "length_ang": 2.129, "bond_order": 0.54, "charge": -0.82, "hydrogen_bonds_accepted": 0}, {"atoms": "Zr6–O7", "group": "OH₂", "length_ang": 2.271, "bond_order": 0.35, "charge": -0.71, "hydrogen_bonds_accepted": 0, "angle_from_the_leaving_atom": 80}, {"atoms": "Zr6–O8", "group": "OH", "length_ang": 1.968, "bond_order": 0.94, "charge": -0.82, "hydrogen_bonds_accepted": 0, "angle_from_the_leaving_atom": 139}, {"atoms": "Zr6–O9", "group": "OH", "length_ang": 1.964, "bond_order": 0.96, "charge": -0.82, "hydrogen_bonds_accepted": 0, "angle_from_the_leaving_atom": 110}, {"atoms": "Zr6–O14", "group": "O(P)", "length_ang": 2.059, "bond_order": 0.67, "charge": -0.95, "hydrogen_bonds_accepted": 0, "angle_from_the_leaving_atom": 83}], "other_changing_bonds": [{"atoms": "O5–H21", "length_ang": 1.13, "bond_order": 0.49}, {"atoms": "O10–H21", "length_ang": 1.319, "bond_order": 0.32}]}, {"point": "intermediate 3", "what": "an intermediate with the bond whole, and a new group other than water on the metal", "molecules": "Zr₂H₉PO₁₁", "free_energy_at_25_C_kJ_per_mol": {"ωB97M-V": -48.7, "PBE0-D3(BJ)": -46.0, "r²SCAN-D4": -47.5, "LC-ωPBE-D3(BJ)": -53.1, "ωB97M-V in C-PCM": -31.3}, "energy_without_thermal_terms_by_ωB97M-V_kJ_per_mol": -120.3, "centre": "Zr6", "centre's_charge": 1.78, "centre's_neighbours": [{"atoms": "Zr6–O5", "group": "OH(Zr), which leaves", "length_ang": 2.293, "bond_order": 0.33, "charge": -0.8, "hydrogen_bonds_accepted": 0}, {"atoms": "Zr6–O7", "group": "OH", "length_ang": 2.021, "bond_order": 0.77, "charge": -0.86, "hydrogen_bonds_accepted": 1, "angle_from_the_leaving_atom": 85}, {"atoms": "Zr6–O8", "group": "OH", "length_ang": 1.945, "bond_order": 1.01, "charge": -0.79, "hydrogen_bonds_accepted": 0, "angle_from_the_leaving_atom": 176}, {"atoms": "Zr6–O9", "group": "OH", "length_ang": 2.007, "bond_order": 0.84, "charge": -0.87, "hydrogen_bonds_accepted": 0, "angle_from_the_leaving_atom": 82}, {"atoms": "Zr6–O12", "group": "O(P)", "length_ang": 2.079, "bond_order": 0.58, "charge": -0.95, "hydrogen_bonds_accepted": 0, "angle_from_the_leaving_atom": 81}]}, {"point": "saddle 4", "what": "Between the two ends of its descents, Zr6–O14 forms.", "unstable_mode_per_cm": "65i", "that_mode_mostly_changes": ["Zr6–O14"], "free_energy_at_25_C_kJ_per_mol": {"ωB97M-V": -41.7, "PBE0-D3(BJ)": -41.5, "r²SCAN-D4": -43.3, "LC-ωPBE-D3(BJ)": -49.1, "ωB97M-V in C-PCM": -13.2}, "energy_without_thermal_terms_by_ωB97M-V_kJ_per_mol": -109.0, "centre": "Zr6", "centre's_charge": 1.89, "centre's_neighbours": [{"atoms": "Zr6–O5", "group": "OH(Zr), which leaves", "length_ang": 2.088, "bond_order": 0.59, "charge": -0.79, "hydrogen_bonds_accepted": 0}, {"atoms": "Zr6–O8", "group": "OH", "length_ang": 1.957, "bond_order": 0.98, "charge": -0.81, "hydrogen_bonds_accepted": 0, "angle_from_the_leaving_atom": 107}, {"atoms": "Zr6–O9", "group": "OH", "length_ang": 1.948, "bond_order": 0.99, "charge": -0.81, "hydrogen_bonds_accepted": 0, "angle_from_the_leaving_atom": 111}, {"atoms": "Zr6–O10", "group": "O(P)", "length_ang": 2.004, "bond_order": 0.78, "charge": -0.93, "hydrogen_bonds_accepted": 0, "angle_from_the_leaving_atom": 107}, {"atoms": "Zr6–O14", "group": "O(P)", "length_ang": 3.175, "bond_order": 0.05, "charge": -1.06, "hydrogen_bonds_accepted": 1, "angle_from_the_leaving_atom": 75}], "other_imaginary_modes_counted_as_real_per_cm": ["30i"]}, {"point": "intermediate 4", "what": "an intermediate with the bond whole, and a new group other than water on the metal", "molecules": "Zr₂H₉PO₁₁", "free_energy_at_25_C_kJ_per_mol": {"ωB97M-V": -75.2, "PBE0-D3(BJ)": -69.8, "r²SCAN-D4": -74.3, "LC-ωPBE-D3(BJ)": -80.5, "ωB97M-V in C-PCM": -69.4}, "energy_without_thermal_terms_by_ωB97M-V_kJ_per_mol": -149.1, "centre": "Zr6", "centre's_charge": 1.82, "centre's_neighbours": [{"atoms": "Zr6–O5", "group": "OH(Zr), which leaves", "length_ang": 2.131, "bond_order": 0.53, "charge": -0.8, "hydrogen_bonds_accepted": 0}, {"atoms": "Zr6–O7", "group": "OH", "length_ang": 1.966, "bond_order": 0.95, "charge": -0.82, "hydrogen_bonds_accepted": 0, "angle_from_the_leaving_atom": 115}, {"atoms": "Zr6–O9", "group": "OH", "length_ang": 1.958, "bond_order": 0.98, "charge": -0.81, "hydrogen_bonds_accepted": 0, "angle_from_the_leaving_atom": 97}, {"atoms": "Zr6–O10", "group": "O(P)", "length_ang": 2.209, "bond_order": 0.43, "charge": -0.98, "hydrogen_bonds_accepted": 1, "angle_from_the_leaving_atom": 86}, {"atoms": "Zr6–O14", "group": "O(P)", "length_ang": 2.142, "bond_order": 0.56, "charge": -0.99, "hydrogen_bonds_accepted": 0, "angle_from_the_leaving_atom": 123}]}, {"point": "saddle 5", "what": "Between the two ends of its descents, Zr6–O5 breaks.", "unstable_mode_per_cm": "69i", "that_mode_mostly_changes": ["O5–Zr6"], "free_energy_at_25_C_kJ_per_mol": {"ωB97M-V": -34.7, "PBE0-D3(BJ)": -36.1, "r²SCAN-D4": -38.7, "LC-ωPBE-D3(BJ)": -41.3, "ωB97M-V in C-PCM": -18.0}, "energy_without_thermal_terms_by_ωB97M-V_kJ_per_mol": -106.8, "centre": "Zr6", "centre's_charge": 1.8, "centre's_neighbours": [{"atoms": "Zr6–O5", "group": "OH(Zr), which leaves", "length_ang": 3.132, "bond_order": 0.07, "charge": -0.81, "hydrogen_bonds_accepted": 1}, {"atoms": "Zr6–O7", "group": "OH", "length_ang": 1.958, "bond_order": 0.99, "charge": -0.8, "hydrogen_bonds_accepted": 0, "angle_from_the_leaving_atom": 175}, {"atoms": "Zr6–O8", "group": "OH₂", "length_ang": 2.199, "bond_order": 0.42, "charge": -0.7, "hydrogen_bonds_accepted": 0, "angle_from_the_leaving_atom": 87}, {"atoms": "Zr6–O9", "group": "OH", "length_ang": 1.958, "bond_order": 0.97, "charge": -0.81, "hydrogen_bonds_accepted": 0, "angle_from_the_leaving_atom": 72}, {"atoms": "Zr6–O12", "group": "O(P)", "length_ang": 2.183, "bond_order": 0.48, "charge": -0.98, "hydrogen_bonds_accepted": 1, "angle_from_the_leaving_atom": 70}, {"atoms": "Zr6–O13", "group": "O(P)", "length_ang": 2.128, "bond_order": 0.56, "charge": -0.98, "hydrogen_bonds_accepted": 0, "angle_from_the_leaving_atom": 75}]}, {"point": "the products' complex", "molecules": "ZrH₅PO₇ + ZrH₄O₄", "free_energy_at_25_C_kJ_per_mol": {"ωB97M-V": -38.8, "PBE0-D3(BJ)": -45.0, "r²SCAN-D4": -44.5, "LC-ωPBE-D3(BJ)": -47.5, "ωB97M-V in C-PCM": -14.5}, "energy_without_thermal_terms_by_ωB97M-V_kJ_per_mol": -107.2, "centre": "Zr6", "centre's_charge": 1.84, "centre's_neighbours": [{"atoms": "Zr6–O5", "group": "OH(Zr), which leaves", "length_ang": 3.909, "bond_order": 0, "charge": -0.82, "hydrogen_bonds_accepted": 1}, {"atoms": "Zr6–O7", "group": "OH", "length_ang": 1.962, "bond_order": 0.97, "charge": -0.81, "hydrogen_bonds_accepted": 0}, {"atoms": "Zr6–O8", "group": "OH₂", "length_ang": 2.2, "bond_order": 0.42, "charge": -0.71, "hydrogen_bonds_accepted": 0}, {"atoms": "Zr6–O9", "group": "OH", "length_ang": 1.957, "bond_order": 0.97, "charge": -0.81, "hydrogen_bonds_accepted": 0}, {"atoms": "Zr6–O12", "group": "O(P)", "length_ang": 2.163, "bond_order": 0.51, "charge": -0.97, "hydrogen_bonds_accepted": 1}, {"atoms": "Zr6–O13", "group": "O(P)", "length_ang": 2.129, "bond_order": 0.56, "charge": -0.98, "hydrogen_bonds_accepted": 0}]}], "barrier": {"at_25_C_kJ_per_mol": {"ωB97M-V": 58.5, "PBE0-D3(BJ)": 51.9, "r²SCAN-D4": 54.8, "LC-ωPBE-D3(BJ)": 54.2, "ωB97M-V in C-PCM": 78.6}, "range_over_the_methods_kJ_per_mol": 26.7, "that_range_as_percent_of_ωB97M-V's_barrier": 46, "by_ωB97M-V_it_runs": "from intermediate 5, a side well that is reached more easily than that top, to saddle 5", "its_parts_by_ωB97M-V_kJ_per_mol": {"energy_in_a_vacuum": 38.5, "the_continuum": 22.6, "zero_point_energy": -4.6, "thermal_enthalpy": -2.5, "minus_T_times_entropy": 4.5}, "the_same_rise_by_the_structures'_B3LYP-D4_kJ_per_mol": 44.2}, "rates": [{"celsius": 25, "barrier_by_ωB97M-V_kJ_per_mol": 58.5, "log10_of_the_rate_per_second_with_1_mol_per_L_of_etchant": {"ωB97M-V": 2.5, "PBE0-D3(BJ)": 3.7, "r²SCAN-D4": 3.2, "LC-ωPBE-D3(BJ)": 3.3, "ωB97M-V in C-PCM": -1.0}}, {"celsius": 80, "barrier_by_ωB97M-V_kJ_per_mol": 59.4, "log10_of_the_rate_per_second_with_1_mol_per_L_of_etchant": {"ωB97M-V": 4.1, "PBE0-D3(BJ)": 5.1, "r²SCAN-D4": 4.6, "LC-ωPBE-D3(BJ)": 4.7, "ωB97M-V in C-PCM": 1.2}}, {"celsius": 160, "barrier_by_ωB97M-V_kJ_per_mol": 60.7, "log10_of_the_rate_per_second_with_1_mol_per_L_of_etchant": {"ωB97M-V": 5.6, "PBE0-D3(BJ)": 6.4, "r²SCAN-D4": 6.1, "LC-ωPBE-D3(BJ)": 6.2, "ωB97M-V in C-PCM": 3.4}}], "other_minima": [{"point": "intermediate 5", "what": "an intermediate with the bond whole, and a new group other than water on the metal", "molecules": "Zr₂H₉PO₁₁", "free_energy_at_25_C_kJ_per_mol": {"ωB97M-V": -93.3, "PBE0-D3(BJ)": -88.0, "r²SCAN-D4": -93.5, "LC-ωPBE-D3(BJ)": -95.5, "ωB97M-V in C-PCM": -91.9}, "energy_without_thermal_terms_by_ωB97M-V_kJ_per_mol": -168.0, "centre": "Zr6", "centre's_charge": 1.73, "centre's_neighbours": [{"atoms": "Zr6–O5", "group": "O(Zr), which leaves", "length_ang": 1.98, "bond_order": 0.89, "charge": -0.79, "hydrogen_bonds_accepted": 0}, {"atoms": "Zr6–O7", "group": "OH", "length_ang": 1.981, "bond_order": 0.93, "charge": -0.82, "hydrogen_bonds_accepted": 0, "angle_from_the_leaving_atom": 102}, {"atoms": "Zr6–O8", "group": "OH₂", "length_ang": 2.248, "bond_order": 0.37, "charge": -0.71, "hydrogen_bonds_accepted": 0, "angle_from_the_leaving_atom": 84}, {"atoms": "Zr6–O9", "group": "OH₂", "length_ang": 2.31, "bond_order": 0.3, "charge": -0.7, "hydrogen_bonds_accepted": 0, "angle_from_the_leaving_atom": 164}, {"atoms": "Zr6–O12", "group": "O(P)", "length_ang": 2.208, "bond_order": 0.44, "charge": -1.02, "hydrogen_bonds_accepted": 0, "angle_from_the_leaving_atom": 100}, {"atoms": "Zr6–O13", "group": "O(P)", "length_ang": 2.122, "bond_order": 0.59, "charge": -0.98, "hydrogen_bonds_accepted": 0, "angle_from_the_leaving_atom": 96}]}], "ways_into_side_wells": [{"from": "intermediate 2", "to": "intermediate 5", "point": "saddle 6", "what": "Between the two ends of its descents, Zr6–O14 forms.", "unstable_mode_per_cm": "442i", "that_mode_mostly_changes": ["Zr6–O14"], "free_energy_at_25_C_kJ_per_mol": {"ωB97M-V": -69.7, "PBE0-D3(BJ)": -65.6, "r²SCAN-D4": -70.8, "LC-ωPBE-D3(BJ)": -71.9, "ωB97M-V in C-PCM": -90.6}, "energy_without_thermal_terms_by_ωB97M-V_kJ_per_mol": -125.7, "centre": "Zr6", "centre's_charge": 1.73, "centre's_neighbours": [{"atoms": "Zr6–O5", "group": "O(Zr), which leaves", "length_ang": 1.999, "bond_order": 0.84, "charge": -0.81, "hydrogen_bonds_accepted": 0}, {"atoms": "Zr6–O7", "group": "OH", "length_ang": 1.977, "bond_order": 0.92, "charge": -0.83, "hydrogen_bonds_accepted": 0, "angle_from_the_leaving_atom": 100}, {"atoms": "Zr6–O8", "group": "OH₂", "length_ang": 2.357, "bond_order": 0.27, "charge": -0.71, "hydrogen_bonds_accepted": 0, "angle_from_the_leaving_atom": 166}, {"atoms": "Zr6–O9", "group": "OH", "length_ang": 1.982, "bond_order": 0.9, "charge": -0.85, "hydrogen_bonds_accepted": 0, "angle_from_the_leaving_atom": 100}, {"atoms": "Zr6–O13", "group": "O(P)", "length_ang": 2.159, "bond_order": 0.5, "charge": -0.98, "hydrogen_bonds_accepted": 0, "angle_from_the_leaving_atom": 92}, {"atoms": "Zr6–O14", "group": "O(P)", "length_ang": 2.742, "bond_order": 0.15, "charge": -1.07, "hydrogen_bonds_accepted": 0, "angle_from_the_leaving_atom": 87}]}], "net_reaction": {"about": "That bond's reaction with the neutral reagent, between separate molecules in the continuum with no explicit water, each at 1 mol/L but for water, which is pure. Against eight measured equilibria, ωB97M-V's net reactions are 28 kJ/mol (109%) too favourable for the four in which HF replaces a borate's OH, and 6 (47%) off on average for the rest.", "smiles": "O=P(O)(O)O + [OH][Zr]([OH])([OH])[O][Zr]([OH])([OH])[OH] >> O=P(O)(O)[O][Zr]([OH])([OH])[OH] + [OH][Zr]([OH])([OH])[OH]", "free_energy_at_25_C_kJ_per_mol": {"ωB97M-V": -19.7, "PBE0-D3(BJ)": -18.8, "r²SCAN-D4": -15.9, "LC-ωPBE-D3(BJ)": -23.1, "CCSD(T)": -13.1, "ωB97M-V in C-PCM": -10.2}, "energy_without_thermal_terms_by_ωB97M-V_kJ_per_mol": -13.8}, "other_saddles_or_held_points": {"about": "These are the structures' own B3LYP-D4 energies, with no thermal terms, above the reactants' complex. None is on the paths above.", "list": [{"between": ["intermediate 5", "an intermediate with the bond whole, and a new group other than water on the metal"], "is_a_saddle": true, "energy_kJ_per_mol": -21.2, "changing_bonds_ang": ["O–H 1.24", "O–H 1.19"]}, {"between": ["the products' complex", "intermediate 3"], "is_a_saddle": true, "energy_kJ_per_mol": 6.2, "changing_bonds_ang": ["O–Zr 3.06"]}, {"between": ["intermediate 5", "intermediate 4"], "is_a_saddle": true, "energy_kJ_per_mol": 10.5, "changing_bonds_ang": ["O–H 1.16", "O–H 1.29"]}, {"between": ["the products' complex", "an intermediate with the bond whole, and a new group other than water on the metal"], "is_a_saddle": true, "energy_kJ_per_mol": 17.1, "changing_bonds_ang": ["O–Zr 3.23"]}, {"between": ["the reactants' complex", "intermediate 2"], "is_a_saddle": true, "energy_kJ_per_mol": 20.5, "changing_bonds_ang": ["Zr–O 3.34", "O–H 1.50", "O–H 1.04"]}]}, "starts_in_the_search": 9662, "series": ["M(OH)₃–OM(OH)₃, in which what changes is the element M", "Zr(OH)₃–OZr(OH)₃ with each etchant"], "structures_ang": {"the separate cluster": ["O -2.193 0.197 0.410", "Zr -0.830 1.626 0.613", "O -0.705 2.315 2.484", "O -1.152 3.175 -0.607", "O 0.803 0.642 0.095", "Zr 1.154 -1.198 -0.498", "O -0.678 -2.026 -0.481", "O 2.355 -2.143 0.782", "O 2.017 -1.304 -2.283", "H -1.859 -0.671 0.086", "H -0.730 1.782 3.292", "H -1.416 3.128 -1.537", "H -1.011 -2.685 -1.108", "H 2.250 -2.194 1.743", "H 1.997 -0.644 -2.992"], "the reactants' complex": ["O -0.971 -2.182 -0.440", "Zr -1.003 -0.681 -1.790", "O 0.957 -0.298 -2.075", "O -1.969 -1.095 -3.456", "O -1.702 0.855 -0.807", "Zr -1.206 1.838 0.832", "O -1.367 0.596 2.371", "O 0.779 2.181 0.648", "O -2.309 3.443 1.184", "O 2.296 0.342 1.640", "P 2.058 -1.173 1.298", "O 2.377 -1.416 -0.222", "O 2.915 -2.027 2.151", "O 0.513 -1.420 1.503", "H -1.077 -3.127 -0.623", "H 1.406 -0.272 -2.934", "H -2.735 -0.671 -3.869", "H -0.778 -0.184 2.320", "H 1.211 3.048 0.674", "H -2.880 3.940 0.581", "H 1.690 1.045 1.214", "H 1.833 -0.929 -0.933", "H -0.037 -1.812 0.733"], "saddle 1": ["O -0.804 -2.282 -0.549", "Zr -0.924 -0.748 -1.855", "O 1.017 -0.337 -2.210", "O -2.033 -1.088 -3.447", "O -1.574 0.742 -0.776", "Zr -1.158 1.636 0.933", "O -1.689 0.537 2.508", "O 0.808 2.145 0.939", "O -2.252 3.270 1.061", "O 2.519 0.394 1.603", "P 2.097 -1.060 1.198", "O 2.487 -1.324 -0.304", "O 2.744 -2.070 2.067", "O 0.517 -1.010 1.270", "H -1.456 -2.977 -0.376", "H 1.450 -0.316 -3.077", "H -2.860 -0.690 -3.756", "H -1.211 -0.292 2.672", "H 1.142 3.044 0.804", "H -2.635 3.809 0.353", "H 1.866 1.139 1.317", "H 1.943 -0.879 -1.038", "H 0.006 -1.643 0.663"], "intermediate 1": ["O -2.273 -1.388 -3.330", "Zr -0.952 -0.913 -1.938", "O -0.893 -2.195 -0.372", "O 0.954 -0.834 -2.566", "O -1.231 0.736 -0.925", "Zr -0.953 1.293 0.951", "O -2.301 0.431 2.096", "O 0.826 2.039 2.038", "O -1.596 3.153 0.912", "O 2.679 0.267 1.953", "P 2.118 -0.683 0.930", "O 2.390 -0.018 -0.490", "O 2.476 -2.126 0.964", "O 0.481 -0.561 1.114", "H -3.103 -0.965 -3.593", "H -0.737 -3.149 -0.431", "H 1.358 -1.287 -3.320", "H -2.637 -0.471 1.978", "H 1.101 2.964 1.940", "H -1.272 4.012 0.609", "H 1.655 1.448 2.084", "H 1.919 -0.413 -1.284", "H -0.010 -1.340 0.680"], "saddle 2": ["O 0.365 -1.831 1.526", "Zr -1.263 -0.886 2.385", "O -2.903 -1.971 2.293", "O -0.833 -0.314 4.235", "O -1.276 0.678 1.219", "Zr -0.446 1.293 -0.464", "O -1.284 3.032 -0.748", "O 1.529 2.236 -0.772", "O -1.068 0.253 -2.064", "O 2.827 0.326 -1.881", "P 2.065 -0.911 -1.456", "O 1.053 -1.363 -2.619", "O 2.836 -2.101 -1.007", "O 1.048 -0.401 -0.305", "H 0.424 -2.786 1.368", "H -3.662 -1.929 1.693", "H -1.242 -0.647 5.048", "H -1.301 3.922 -1.119", "H 2.170 1.594 -1.245", "H -1.608 0.655 -2.762", "H 1.561 3.095 -1.223", "H 0.228 -0.806 -2.618", "H 0.781 -1.136 0.515"], "intermediate 2": ["O -0.322 -1.432 -1.546", "Zr -1.181 -1.703 0.283", "O 0.356 -2.140 1.505", "O -2.663 -3.002 0.320", "O -1.644 0.141 0.707", "Zr -0.632 1.835 0.486", "O -0.432 2.418 2.377", "O -1.544 3.495 -0.152", "O -0.785 1.250 -1.796", "O 2.159 -0.497 -1.317", "P 2.494 0.359 -0.025", "O 1.355 1.383 0.167", "O 2.470 -0.629 1.211", "O 3.844 0.958 -0.159", "H -0.421 -2.049 -2.287", "H -0.615 0.282 -1.916", "H -3.603 -2.897 0.528", "H -0.062 1.979 3.156", "H 1.646 -1.206 1.330", "H -0.193 1.711 -2.410", "H 1.228 -0.867 -1.393", "H 0.524 -2.988 1.944", "H -1.981 3.598 -1.010"], "saddle 3": ["O 3.003 -0.908 2.036", "Zr 1.996 -0.274 0.475", "O 1.884 1.713 0.381", "O 2.457 -1.184 -1.236", "O 0.042 -0.789 0.663", "Zr -1.494 -0.565 -0.795", "O -0.052 -1.903 -1.929", "O -1.790 0.351 -2.512", "O -2.924 -1.866 -0.457", "O -0.867 0.504 2.516", "P -1.563 1.647 1.752", "O -0.448 2.745 1.389", "O -2.664 2.347 2.473", "O -2.023 1.044 0.377", "H 3.289 -0.443 2.836", "H 2.151 2.264 -0.372", "H 3.165 -1.832 -1.374", "H 0.925 -1.742 -1.799", "H -1.214 0.795 -3.151", "H -3.712 -2.010 -1.002", "H -0.353 -0.290 1.596", "H 0.395 2.365 1.018", "H -0.201 -1.967 -2.886"], "intermediate 3": ["O -2.241 -0.734 -1.824", "Zr -1.147 -1.797 -0.536", "O 0.748 -1.594 -1.106", "O -1.768 -3.636 -0.285", "O -0.989 -0.762 1.226", "Zr 0.676 0.771 1.597", "O 1.926 -0.788 1.295", "O 2.008 2.163 1.869", "O -0.211 0.860 3.396", "O -1.277 1.662 -2.361", "P 0.099 1.917 -1.613", "O -0.146 1.597 -0.125", "O 1.131 0.839 -2.160", "O 0.585 3.283 -1.924", "H -3.042 -1.021 -2.288", "H -1.345 -1.154 2.041", "H -1.298 -4.483 -0.264", "H 2.884 -0.665 1.357", "H 0.990 -0.094 -1.817", "H 0.121 1.453 4.086", "H -1.689 0.760 -2.183", "H 1.360 -1.470 -0.338", "H 2.626 2.895 1.956"], "saddle 4": ["O 1.398 -2.008 0.401", "Zr 1.840 -0.279 -0.554", "O 2.753 0.605 0.920", "O 3.257 -0.515 -1.911", "O 0.431 1.384 -0.646", "Zr -1.116 1.703 0.719", "O 0.275 -0.972 -2.021", "O -0.359 2.674 2.240", "O -2.560 2.716 -0.108", "O -1.679 -0.094 1.405", "P -2.188 -1.309 0.500", "O -1.164 -2.493 0.810", "O -3.546 -1.761 0.923", "O -2.030 -0.843 -0.942", "H 1.871 -2.231 1.217", "H 2.862 1.147 1.709", "H 4.191 -0.280 -1.814", "H -0.676 -0.944 -1.630", "H -0.560 3.565 2.564", "H -3.423 2.431 -0.446", "H 0.215 1.648 -1.559", "H -0.193 -2.292 0.632", "H 0.399 -1.853 -2.409"], "intermediate 4": ["O 1.357 -1.772 0.255", "Zr 1.058 -0.406 1.699", "O -1.138 -0.999 1.667", "O 2.791 0.462 1.810", "O 0.110 1.337 0.814", "Zr -0.657 1.557 -1.162", "O -2.140 2.837 -1.331", "O 1.042 -1.192 3.532", "O 0.898 2.459 -1.937", "O -1.830 -0.264 -0.728", "P -1.402 -1.073 -2.007", "O -0.485 -2.279 -1.543", "O -2.500 -1.607 -2.851", "O -0.505 0.035 -2.662", "H 2.239 -1.923 -0.119", "H -1.366 -1.915 1.890", "H 3.553 1.051 1.800", "H -2.164 3.716 -1.740", "H 0.280 -1.641 3.927", "H 1.724 2.308 -2.416", "H 0.445 2.167 1.197", "H 0.230 -2.058 -0.863", "H -1.539 -0.800 0.768"], "saddle 5": ["O -1.556 2.015 3.287", "Zr -1.174 0.894 1.709", "O -2.212 1.288 0.087", "O -1.479 -1.072 2.061", "O 0.725 1.040 1.063", "Zr 0.969 -1.235 -1.075", "O 1.222 -2.564 -2.492", "O -0.849 -2.113 -0.206", "O 2.127 -1.684 0.440", "O 0.784 2.530 -1.146", "P 0.768 1.346 -2.212", "O -0.362 0.340 -1.790", "O 2.004 0.428 -1.906", "O 0.681 1.925 -3.574", "H -2.231 2.701 3.406", "H 1.517 1.073 1.620", "H -1.350 -1.539 2.900", "H 1.786 -3.351 -2.451", "H -1.126 -1.812 0.727", "H 2.349 -1.222 1.261", "H 0.808 2.144 -0.224", "H -1.746 1.008 -0.734", "H -1.654 -2.139 -0.750"], "the products' complex": ["O -1.811 1.913 3.355", "Zr -1.067 0.962 1.800", "O -2.082 1.237 0.141", "O -1.047 -1.043 2.075", "O 0.817 1.508 1.343", "Zr 0.909 -1.403 -1.264", "O 1.106 -2.746 -2.681", "O -0.903 -2.128 -0.249", "O 2.009 -1.756 0.316", "O 0.962 2.411 -1.122", "P 0.847 1.261 -2.205", "O -0.324 0.298 -1.780", "O 2.031 0.255 -1.988", "O 0.742 1.878 -3.551", "H -2.620 2.441 3.427", "H 1.438 1.932 1.955", "H -1.403 -1.521 2.838", "H 1.660 -3.541 -2.648", "H -1.020 -1.782 0.705", "H 2.174 -1.176 1.075", "H 0.952 2.085 -0.166", "H -1.615 0.941 -0.675", "H -1.758 -2.025 -0.699"], "intermediate 5": ["O 0.880 -3.877 -1.592", "Zr 0.955 -2.195 -0.552", "O 0.317 -2.393 1.356", "O 2.667 -1.135 -0.593", "O -0.406 -0.949 -1.188", "Zr -1.133 0.725 -0.419", "O -2.746 1.010 -1.533", "O -1.599 -0.561 1.365", "O -2.151 2.290 0.941", "O 2.615 1.492 -0.706", "P 1.269 2.220 -0.276", "O 0.574 1.366 0.826", "O 0.202 2.036 -1.421", "O 1.592 3.636 0.050", "H 1.551 -4.572 -1.660", "H -1.795 2.489 1.823", "H 3.564 -1.498 -0.639", "H -3.380 1.728 -1.664", "H -1.746 -0.125 2.220", "H -3.117 2.360 1.005", "H 2.608 0.483 -0.680", "H 0.211 -3.233 1.827", "H -0.931 -1.299 1.511"], "saddle 6": ["O -1.289 0.625 -4.226", "Zr -0.528 -0.406 -2.707", "O -1.989 -1.450 -1.736", "O 0.786 -1.680 -3.490", "O 0.296 0.717 -1.355", "Zr 0.840 1.207 0.506", "O 0.492 3.152 0.480", "O 1.300 1.234 2.817", "O 2.800 0.945 0.382", "O -0.874 -1.667 3.000", "P -0.689 -1.205 1.491", "O -1.795 -1.999 0.725", "O -0.932 0.315 1.358", "O 0.725 -1.475 1.067", "H -1.486 1.572 -4.253", "H -2.703 -1.927 -2.185", "H 1.579 -2.023 -3.052", "H 1.063 3.893 0.731", "H 0.580 1.454 3.431", "H 3.415 0.349 0.832", "H -1.777 -1.582 3.353", "H -1.890 -1.781 -0.287", "H 2.077 1.731 3.118"]}, "run_times": ["search by a learned potential (OrbMol-v2) plus a model of solvation, 5 runs (14 to 23 atoms): 165 to 2,070 s each on 16 vCPUs (AMD EPYC).", "convergence of saddles, with the descents to their ends, by B3LYP-D4 in C-PCM water, in PySCF, 13 runs (23 atoms): 563 to 3,012 s each on 16 vCPUs (AMD EPYC, Intel Xeon).", "relaxation of the lowest candidates by B3LYP-D4 in C-PCM water, in PySCF, 9 runs (23 atoms): 136 to 823 s each on 16 vCPUs (AMD EPYC, Intel Xeon).", "vibrations by B3LYP-D4 in C-PCM water, in PySCF, 13 runs (23 atoms): 474 to 812 s each on 32 vCPUs (AMD EPYC, Intel Xeon).", "def2-TZVPD single points in PySCF, in four functionals in SMD water, and in ωB97M-V also in C-PCM and a vacuum, 17 runs (23 atoms): 649 to 1,326 s each on 8 vCPUs (AMD EPYC, Intel Xeon).", "relaxation of the lowest candidates by B3LYP-D4 in C-PCM water, in PySCF, 2 runs (14 to 15 atoms): 233 to 240 s each on 8 vCPUs (AMD EPYC).", "vibrations by B3LYP-D4 in C-PCM water, in PySCF, 2 runs (14 to 15 atoms): 203 to 340 s each on 16 vCPUs (AMD EPYC).", "search by a learned potential (OrbMol-v2) plus a model of solvation, 2 runs (8 to 9 atoms): 161 to 228 s each on 4 vCPUs (AMD EPYC).", "relaxation of the lowest candidates by B3LYP-D4 in C-PCM water, in PySCF, 2 runs (8 to 9 atoms): 66 to 136 s each on 4 vCPUs (AMD EPYC).", "vibrations by B3LYP-D4 in C-PCM water, in PySCF, 2 runs (8 to 9 atoms): 79 to 128 s each on 4 vCPUs (AMD EPYC).", "def2-TZVPD single points in PySCF, in four functionals in SMD water, and in ωB97M-V also in C-PCM and a vacuum, 4 runs (8 to 15 atoms): 120 to 511 s each on 4 vCPUs (AMD EPYC, Intel Xeon)."]}